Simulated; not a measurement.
{"formula": "Sc2Mo3O12", "space_group": "Pbcn", "property": "point defect", "of": {"defect": "Sc vacancy"}, "method": {"name": "r²SCAN supercell at one k-point, searched from several starting structures in PBEsol, corrected for its size, and set against HSE06's band edges", "program": "VASP 6.6.1, with our DFT code for the band edges and the permittivity, and pydefect 0.10.1 for the correction", "known_error": "This sort of defect wasn't checked systematically, but donors' levels deeper than 0.1 eV were 0.4 eV from measured ones on average, and anion vacancies' 0.6 eV; formation energies were 0.5 eV off for Schottky and Frenkel pairs, nearly all in halides, and a like calculation of neutral oxygen vacancies was 0.8 eV off."}, "notes": ["Charges from +3 to −3 were calculated, in a supercell of 68 atoms whose images lie 9.6 Å apart. There, at one mean-value k-point, away from Γ, VASP relaxed 72 defect structures with PBEsol, and then, with r²SCAN, the best at each charge that the defect held. A relaxation stops, often at its first step in the second functional, once it is predicted to gain under 4 meV more in the first or 8 meV in the second, and that gain is counted. One that runs out of steps may have up to 50 meV left. The size correction (after Kumagai and Oba) uses a static permittivity of 8.4 to 9.1 by axis.", "Only the nearest neighbours are listed, so longer bonds may be left out.", "The remaining notes are on the crystal's structure and ground state.", "In a wide-gap oxide of Ti, V, Nb, Ta, Mo or W, the gap in r²SCAN is typically 0 to 15% below the measured edge of absorption, by our tests."], "caution": "Some of these results are doubtful; see the notes after them.", "values": {"stable_charges": null, "transition_levels": null, "formation_energy_with_fermi_level_at_valence_band_top_eV": null, "formation_energy_with_fermi_level_in_mid_gap_eV": null}, "structure": {"cell": {"a": 13.296, "b": 9.591, "c": 9.686}, "sites": [["Sc", "8d", 0.119, 0.2492, 0.0349], ["Mo", "4c", 0, 0.9753, 0.25], ["Mo", "8d", 0.1447, 0.3968, 0.3804], ["O", "8d", 0.0275, 0.3231, 0.4225], ["O", "8d", 0.0592, 0.13, 0.8749], ["O", "8d", 0.0909, 0.0824, 0.1706], ["O", "8d", 0.1402, 0.4216, 0.9074], ["O", "8d", 0.1709, 0.3638, 0.2049], ["O", "8d", 0.2386, 0.3226, 0.4859]], "relaxed_in": "r²SCAN", "starting_structure": "a calculated one from the Materials Project"}, "ground_state": {"method": "r²SCAN", "program": "our DFT code", "energy_above_hull_meV_per_atom": 0, "magnetic_order": "none"}, "notes_on_the_results": {"notes": ["The band edges are HSE06's, by our DFT code, 5.1 eV apart. Aligned by the mean electrostatic potential, HSE06's valence-band top lies 0.69 eV below r²SCAN's, and its conduction-band bottom 0.40 eV above r²SCAN's, whose gap is 4.06 eV with the supercell's settings. Unless it is said below, a deep level stays put while those edges move, so its depth changes by that edge's shift.", "The defect's levels aren't settled, since at a charge of +3 and +2 the whole cell rearranged. Started from the same rearrangement, the perfect supercell gains nothing that matters in PBEsol, so the rearrangement is the defect's own, and reaches too far for this cell.", "The study goes on without counting those runs of the defect, so none of the numbers below is settled. As the Fermi level rises through the gap, the defect's charge goes from +3 to +1, then 0, then −3. (+3/+1) lies 0.47 eV above the valence-band top and 4.67 eV below the conduction-band bottom. It takes more than one electron at once (negative U), and there the charge +2 lies 0.52 eV higher. (+1/0) lies 1.31 eV above the valence-band top and 3.83 eV below the conduction-band bottom. (0/−3) lies 2.49 eV above the valence-band top and 2.65 eV below the conduction-band bottom. It takes more than one electron at once (negative U), and there the charge −1 lies 0.37 eV higher and −2 lies 0.20 eV higher with its hole self-trapped (and its self-interaction taken out).", "At a charge of −3, its 6 nearest O (at first 2.07 to 2.11 Å away) move by 0.2 to 0.4 Å outwards. At a charge of 0, with one unpaired electron and 94% of the atoms' spin on two O, one O atom nearby moves 2.7 Å, and then has 1 O at 1.34 Å, while one other O atom moves 2.0 Å towards the site. At a charge of +1, one O atom nearby moves 2.3 Å towards the site, and then has 1 Mo at 1.80 Å and 1 O at 1.88 Å, while 3 other O atoms move 1.3 to 1.4 Å, and two O have formed a bond of 1.28 Å. At a charge of +3, one O atom nearby moves 1.2 Å, and then has 1 O at 1.43 Å, while 10 other O atoms move 0.6 to 1.2 Å, and 6 atoms have between them formed 3 O–O bonds of 1.43 Å.", "Formation energy, not settled: 5.25 eV with the Fermi level in mid-gap (3.24 eV at the valence-band top and −2.46 eV at the conduction-band bottom), under the conditions of growth that favour the defect most, with a chemical potential, counted from the element at 0 K, of −8.61 eV for Sc, in equilibrium with O₂ gas at 1000 K and 1 bar and solid MoO₃ from the Materials Project. Under the conditions that favour it least, it costs 2.50 eV more. Where the energy is below zero, the defect would form until it had moved the Fermi level.", "At a charge of −2 the defect can capture an electron from the conduction-band bottom, which frees 2.85 eV. Its luminescence isn't settled, since its levels aren't, so these numbers are only for information. The atoms then move, by 2.5 amu^½ Å in mass-weighted distance, and give 1.24 eV to phonons, so the emission peaks at 1.61 eV. Of that relaxation, 0.40 eV is the correction for the cell's size, mostly for the ions' polarisation beyond it. The motion and its forces are only those within the cell. By the forces that set off that motion, the phonons' mean energy is 81 meV, and so the Huang–Rhys factor is 15. That makes the band 0.74 eV wide at half its height in the cold, and 0.78 eV at 300 K. The two states' parabolas cross 0.53 eV up, which is the classical barrier to capture without light. Any error in HSE06's gap passes into these energies. This capture is at the level (−2/−3), 2.29 eV above the valence-band top and 2.85 eV below the conduction-band bottom. That isn't among the levels above, since the state at a charge of −2 misses being stable by 0.20 eV where it comes nearest. In that state the hole traps itself. 61% of its orbital is on one O, with 27% on another O nearby. The first O's bond to Mo, of 1.69 Å, lengthens by 0.12 Å.", "At a charge of +3, +2, +1 and 0 at least one starting structure didn't settle, or rearranged the whole cell, and is left out. At a charge of −1 or above, the vacancy's holes can bond the anions around it in many ways. So further starting structures brought those anions together, or moved one towards the empty site. The most promising new structures, if any, were also relaxed in r²SCAN, and count where it finds them clearly lower. A still lower one isn't ruled out.", "These further numbers aren't settled. States at a charge of +3 and +2 aren't counted, since the whole cell rearranged. If they are counted, then by r²SCAN's own states, at +3, +2, +1, 0, −1, −2 and −3, without the trapped one, (+2/0) lies 1.68 eV above the valence-band top, and the uncounted state at a charge of +3 misses being stable by 0.02 eV."]}, "run_times": {"this_property": ["Our DFT code, r²SCAN single point (68 atoms, 8 k-points): 30 s on 4 vCPUs (Intel Xeon 6975P-C).", "Our DFT code, HSE06 single point with band energies (68 atoms, 4 k-points, bands at 4 k-points): 8.2 min on 32 vCPUs (AMD EPYC).", "Our DFT code, r²SCAN single point with band energies (68 atoms, 3×3×3 k-mesh, bands at 4 k-points): 43 s on 4 vCPUs (AMD EPYC 9R45).", "Our DFT code, r²SCAN DFPT Γ-point phonons, permittivity and Born charges with their ground state (68 atoms, 8 k-points, further k-points of its own for the field's response): 12 s on one H100 GPU.", "pydefect, finite-size charge corrections, 90 runs: 2 to 7 s each on 4 vCPUs, summing to 3.6 min.", "Its runs, timed or not, include those on the perfect crystal, and any on an element, but not those behind its hull of competing phases."]}}